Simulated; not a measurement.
{"formula": "TaCoZn", "space_group": "Cmcm", "property": "magnetic ground state among collinear orders", "method": {"name": "r²SCAN", "program": "dft", "known_error": "On metals of V to Ni other than oxides and halides in our tests, it told rightly whether a magnet has a net moment or is an antiferromagnet in 82 of 96, made strong magnets' net moments 14% too large on average, and gave moments to 13 of 22 that have no magnetic order. Its competing phases and elements may have used any of our builds. Put on one zero, their energies agreed within 0.13 meV per atom in nine of ten, but about one magnetic run in fifty ended in another state."}, "notes": ["The values leave out spin–orbit coupling.", "r²SCAN puts the magnetic metals Cr, Fe and Co too low in energy beside many of their compounds, so one that has been made can seem unstable, most of all where that element is among its competing phases."], "structure": {"cell": {"a": 3.994, "b": 8.391, "c": 4.9}, "sites": [["Ta", "4c", 0, 0.2967, 0.25], ["Co", "4c", 0, 0.6099, 0.25], ["Zn", "4a", 0, 0, 0]], "relaxed_in": "r²SCAN", "starting_structure": "a calculated one from the Alexandria database"}, "values": {"magnetic_order": "none", "kind_of_order_is_decided_in_this_method": true, "net_moment_μB_per_formula_unit": 0.0}, "ground_state": {"method": "r²SCAN", "program": "dft", "energy_above_hull_meV_per_atom": 72}, "notes_on_the_results": {"notes": ["No state is clearly lower than this one, of those found from ten collinear starts."]}}